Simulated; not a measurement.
{"formula": "PrFe4P12", "space_group": "Im-3", "property": "the elastic constants, and the bulk, shear and Young's moduli", "method": {"name": "small strains, starting from the crystal as relaxed in BEEF-vdW", "program": "VASP 6.6.1", "run_in": "BEEF-vdW", "as_run": ["VASP strained the relaxed crystal, in BEEF-vdW."], "in_general": "The cell is strained slightly along each independent direction, its atoms are relaxed, and the elastic constants are read from the stresses, in the ground state's own method and magnetic order. The moduli are Hill's means for a dense polycrystal at 0 K. They say how a perfect crystal gives at first, and nothing of when it yields or breaks. Our DFT code, VASP or ABINIT gives the forces and stresses, and our own scripts fit the constants to them. Outside our DFT code they also relax the atoms, and they correct VASP's stress for its cutoff.", "caveats": ["Our PAW files hold the 4f electrons of Pr in the core, as those of a trivalent ion, so its 4f moments and levels are left out unless a method treats that shell by name."]}, "notes": ["VASP strained the relaxed crystal, in BEEF-vdW."], "values": {"bulk_modulus_in_GPa": 150, "shear_modulus_in_GPa": 117, "Young's_modulus_in_GPa": 279}, "structure": {"cell": {"a": 7.829}, "sites": [["Pr", "2a", 0, 0, 0], ["Fe", "8c", 0.25, 0.25, 0.25], ["P", "24g", 0, 0.1505, 0.3539]], "relaxed_in": "BEEF-vdW", "starting_structure": "a measured one from the Crystallography Open Database"}, "notes_on_the_results": {"notes": ["Elastic constants in GPa (atoms relaxed under strains of about 2%): C₁₁ = 313, C₁₂ = 68.2, C₄₄ = 114.", "A polycrystal, by Hill's mean: bulk modulus 150 GPa, shear modulus 117 GPa, Young's modulus 279 GPa, Poisson's ratio 0.19."]}, "run_times": {"this_calculation": ["The learned potential PET-OMat, finite-difference Hessian to precondition DFT's relaxation, 2 runs (17 atoms): 13 to 14 s each on 4 vCPUs (AMD EPYC).", "VASP, BEEF-vdW relaxation in a fixed cell for the elastic constants, 2 runs (17 atoms, 9×9×9 k-mesh, 3 steps): 14 to 24 min each on 32 vCPUs (Intel Xeon).", "Together these used 20 vCPU-hours."]}}